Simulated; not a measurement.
{"formula": "YSc2Ag6", "space_group": "C2/m", "property": "plasma frequency and Fermi velocity", "method": {"name": "r²SCAN", "program": "The DFT code and BoltzTraP2 26.3.1", "known_error": "In our tests on 28 metals, its plasma frequencies missed the measured ones by 13% in the median and were mostly too high, most of all in the magnets Fe and FeSn, at 1.7 and 2.6 times the measured."}, "notes": ["BoltzTraP2 interpolated the bands from 949 irreducible k-points. The sums over the Fermi surface are at 300 K, without spin–orbit coupling. The plasma frequency is Drude's, unscreened. All electrons are taken to have one mean free path λ, which isn't calculated. Correlations that make electrons heavier are left out."], "structure": {"cell": {"a": 5.111, "b": 15.367, "c": 5.169, "beta": 119.39}, "sites": [["Y", "2a", 0, 0, 0], ["Sc", "4h", 0, 0.166, 0.5], ["Ag", "4i", 0.3333, 0, 0.6729], ["Ag", "8j", 0.1595, 0.3302, 0.8312]], "relaxed_in": "r²SCAN", "starting_structure": "a calculated one from the Alexandria database"}, "values": {"plasma_frequency_eV": 3.1, "rms_fermi_velocity_1e5_m_per_s": 4.01, "resistivity_times_mean_free_path_1e-16_ohm_m2": 22.9, "lowest_plasma_frequency_eV": 3.06, "highest_plasma_frequency_eV": 3.14, "resistivity_times_mean_free_path_along_best_axis_1e-16_ohm_m2": 22.4, "resistivity_times_mean_free_path_along_worst_axis_1e-16_ohm_m2": 23.6}, "ground_state": {"method": "r²SCAN", "program": "dft", "energy_above_hull_meV_per_atom": 83, "magnetic_order": "none"}, "notes_on_the_results": {"notes": ["The plasma frequency is 3.14 eV at 3° from the normal to the bc plane, 3.10 along b and 3.06 at 3° from c, with a root mean square of 3.10. On their own k-mesh, these sums have 0.45 states per eV and atom at the Fermi level.", "The resistivity times λ is 22.4 × 10⁻¹⁶ Ω m² along b, 22.6 at 10° from the normal to the ab plane and 23.6 at 10° from a, with a harmonic mean of 22.9."]}, "run_times": {"this_property": ["r²SCAN single point with band energies, 5 runs (9 atoms, 320 k-points): from 12 s (bands at 412 k-points) to 24 s (bands at 949 k-points) on 16 vCPUs (AMD EPYC), summing to 88 s.", "BoltzTraP2, band interpolation and Boltzmann transport, 3 runs (9 atoms, 5 bands): from 3 s (160 irreducible k-points) to 6 s (949 irreducible k-points) on 4 vCPUs (Intel Xeon), summing to 13 s.", "Together these used 24 vCPU-minutes."]}}